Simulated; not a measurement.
{"formula": "Ni5Al3", "space_group": "Cmmm", "property": "surface energy and work function", "of": {"face": "(1 1 0)", "terminations": ["Ni, with Al at 0.27 Å beneath it as cut", "NiAl, with Ni at 1.10 Å beneath it as cut"]}, "method": {"name": "r²SCAN on a slab", "program": "dft", "known_error": "In our r²SCAN tests, work functions were 0.2 eV too low on average and up to 0.7 (37 faces of 16 crystals), and five elements' mean surface energies within 21% of measurement; compounds' are untested."}, "notes": ["The slab has no spin, so any moment that Ni would take up at the face is left out.", "The surface stress is rough: in our test on one face of a metal, it went from 0.8 to 1.9 N/m with the mesh and the thickness.", "The cut breaks 38.0 Ni–Al (2.38 to 2.54 Å), 16.3 Ni–Ni (2.47 to 2.63 Å) and 10.8 Al–Al (2.78 Å) bonds per nm², for the two new faces together.", "The slab's two sides differ, so its energy and stress are their means, and any pair of numbers is in the order of the terminations.", "The slab is bare and stoichiometric. A learned potential (PET-OMat) chose its cut and starting positions, from which r²SCAN relaxed it, with its middle held. A reconstruction may have been missed, and no other thickness was tried."], "values": {"mean_surface_energy_J_per_m2": 2.31, "work_function_eV": [4.44, 4.47], "mean_tensile_surface_stress_averaged_over_directions_N_per_m": 2.1, "outer_atoms_move_out_from_slab_middle_A": [{"Ni": -0.23}, {"Ni": -0.15, "Al": 0.01}]}, "structure": {"cell": {"a": 6.593, "b": 7.385, "c": 3.726}, "sites": [["Ni", "2a", 0, 0, 0], ["Ni", "4e", 0.25, 0.25, 0], ["Ni", "4h", 0.2765, 0, 0.5], ["Al", "2b", 0.5, 0, 0], ["Al", "4j", 0, 0.2206, 0.5]], "relaxed_in": "r²SCAN", "starting_structure": "a calculated one from the Materials Project", "slab": {"atoms": 24, "thickness_A": 14.8, "surface_cell": {"a": 3.73, "b": 4.95, "gamma": 90.0}}}, "ground_state": {"method": "r²SCAN", "program": "dft", "energy_above_hull_meV_per_atom": 0, "magnetic_order": "none"}, "notes_on_the_results": {"notes": ["Another cut of this face gives 2.29 J/m²."]}, "run_times": {"this_property": ["The learned potential PET-OMat, first guess at the structure, which DFT may not use (8 atoms): 7 s on 4 vCPUs (AMD EPYC).", "The learned potential PET-OMat, screening and relaxations of candidate slabs, 3 runs (at most 112 atoms): from 27 s (1 face) to 2.6 min (12 faces) on 16 vCPUs, summing to 3.7 min.", "r²SCAN relaxation in a fixed cell, 4 runs (cell with vacuum, 4 steps): from 81 s (24 atoms, 64 k-points) to 4.1 min (40 atoms, 40 k-points) on 16 vCPUs (AMD EPYC), summing to 11 min.", "r²SCAN single point, 8 runs: from 12 s (8 atoms, 2,178 k-points) to 1.8 min (48 atoms, 88 k-points, cell with vacuum) on 16 vCPUs (AMD EPYC), summing to 6.8 min.", "Together these used 5.8 vCPU-hours.", "These runs were for 4 cuts of its faces together."]}}